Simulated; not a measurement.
{"formula": "Ag2GeS3", "space_group": "Cmc2_1", "property": "elastic stiffness", "method": {"name": "r²SCAN, from the stresses under strains of about 1% with the atoms relaxed, at 0 K", "program": "dft", "known_error": "In our tests of r²SCAN on semiconductors and insulators without moments, the bulk modulus was typically 6% from the measured one (167 crystals), and the shear modulus 4%, mostly too high (57)."}, "notes": ["The constants are the independent ones, in Voigt's notation, with x along a and y in the plane of a and b.", "The first three moduli are a polycrystal's, as Hill's means of Reuss's and Voigt's bounds, and they give the sound speeds and the Debye temperature. The hydrostatic bulk modulus is a single crystal's, in the limit of zero pressure. The minimum conductivity is Cahill's estimate of what vibrations alone would carry in the same solid fully disordered, at high temperature, and isn't the crystal's.", "An elastically stable crystal can still have unstable vibrations.", "The remaining notes are on the crystal's structure and ground state.", "r²SCAN puts Cu's and Ag's filled d levels too high, so such a compound's gap is typically 0.6 to 1.1 eV too narrow, and can close."], "values": {"bulk_modulus_GPa": 56.4, "shear_modulus_GPa": 14.4, "young_modulus_GPa": 39.8, "poisson_ratio": 0.38, "elastically_stable": true, "elastic_constants_GPa": {"C11": 65.6, "C12": 49.8, "C13": 40.4, "C22": 83.9, "C23": 48.1, "C33": 89.0, "C44": 12.3, "C55": 14.2, "C66": 13.7}, "density_g_per_cm3": 4.76, "hydrostatic_bulk_modulus_GPa": 55.5, "bulk_modulus_bounds_GPa": [55.5, 57.2], "shear_modulus_bounds_GPa": [14.1, 14.7], "universal_anisotropy_index": 0.26, "bulk_over_shear_modulus": 3.91, "young_moduli_along_x_y_z_GPa": [33.8, 41.4, 57.5], "linear_compressibilities_along_x_y_z_per_TPa": [9.6, 3.3, 5.09], "longitudinal_sound_speed_km_per_s": 3.99, "transverse_sound_speed_km_per_s": 1.74, "mean_sound_speed_km_per_s": 1.96, "debye_temperature_K": 208, "minimum_lattice_thermal_conductivity_W_per_m_K": 0.52}, "measured": ["Measured: density 4.82 g/cm³ (orthorhombic, experimental).", "Measured: density 4.828 g/cm³ (orthorhombic, calculated from lattice parameters, X-ray)."], "structure": {"cell": {"a": 11.823, "b": 7.039, "c": 6.45}, "sites": [["Ag", "8b", 0.1553, 0.1472, 0], ["Ge", "4a", 0, 0.3411, 0.4718], ["S", "4a", 0, 0.3587, 0.8354], ["S", "8b", 0.1563, 0.196, 0.389]], "relaxed_in": "r²SCAN", "starting_structure": "a calculated one from the Materials Project"}, "ground_state": {"method": "r²SCAN", "program": "dft", "energy_above_hull_meV_per_atom": 0, "magnetic_order": "none"}, "run_times": {"this_property": ["r²SCAN relaxation in a fixed cell for the elastic constants, 7 runs (12 atoms, 192 k-points): from 14 s (2 steps) to 3.5 min (8 steps) on 16 vCPUs, summing to 14 min.", "r²SCAN single point for the elastic constants (12 atoms, 192 k-points): 56 s on 4 vCPUs (Intel Xeon).", "Together these used 3.8 vCPU-hours."]}}